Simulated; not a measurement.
{"formula": "EuRu2P2", "space_group": "I4/mmm", "property": "Mössbauer parameters", "of": {"nucleus": "99Ru"}, "method": {"name": "r²SCAN", "program": "dft", "known_error": "In our tests its isomer shifts missed 11 measured ones by 0.06 mm/s on average, of a range of 1.9."}, "notes": ["The parameters are for atoms at rest. Velocities are for the γ ray of 89.4 keV. The coupling is eQVzz, for the excited level's tabulated quadrupole moment Q of +231 mb (Stone, IAEA, INDC(NDS)-0833, 2021).", "The hyperfine field rests on the calculated magnetic order, leaves out its orbital and dipolar parts, which can be as large, and isn't given as a value. In our tests on two oxides, with parallel spins, it was 0.9 and 2.9 times the measured one.", "The isomer shift is against Ru metal, from the density at the nucleus by a straight line that is fitted to the measured shifts of 11 sites. Four of those are complex ions, which we calculated in salts of our own choice. We haven't compared this nucleus's calculated couplings with measured ones.", "Spin–orbit coupling is left out, which can move the gradients at and beside Eu. In our tests it moved some heavy elements' by next to nothing, and Bi's in Bi₂Se₃ by over half.", "The gradients are those of the magnetic state, whose order, uneven filling of the orbitals or slight distortion can give a site a gradient or an asymmetry that the structure's symmetry forbids.", "The remaining notes are on the crystal's structure and ground state.", "r²SCAN puts Eu's filled 4f levels too high, which narrows the gap of a compound of divalent Eu or closes it, and its volume can be 5% too small.", "r²SCAN can choose the wrong magnetic order in a metal."], "structure": {"cell": {"a": 4.024, "c": 10.776}, "sites": [["Eu", "2a", 0, 0, 0], ["Ru", "4d", 0, 0.5, 0.25], ["P", "4e", 0, 0, 0.3556]], "relaxed_in": "r²SCAN", "starting_structure": "a calculated one from the Materials Project"}, "values": {"sites": {"Ru": {"isomer_shift_mm_per_s": -0.41, "quadrupole_coupling_mm_per_s": 0.35, "Vzz_1e21_V_per_m2": 4.56, "asymmetry": 0, "Vzz_axis": "along c", "contact_hyperfine_field_T": null}}}, "ground_state": {"method": "r²SCAN", "program": "dft", "energy_above_hull_meV_per_atom": 0, "magnetic_order": "ferromagnetic"}, "notes_on_the_results": {"notes": ["At Ru the calculation gives a contact hyperfine field of −3.7 T, counted as positive along the crystal's net spin moment.", "By Löwdin's projections, Ru's d orbitals hold 7.51 electrons, and dxy + dx²−y² − (dxz + dyz)/2 − dz² is −0.22, with z along the axis of Vzz. These counts move charge from anions to cations, so they compare only between sites with like neighbours, and to about 0.03 electron. A positive imbalance makes Vzz more positive, but uneven p orbitals, which aren't counted, often outweigh it."]}, "run_times": {"this_property": ["r²SCAN single point with electric field gradients (5 atoms, 4,608 k-points, spin-polarised): 34 s on 16 vCPUs (AMD EPYC).", "r²SCAN single point with electric field gradients (5 atoms, 2,048 k-points, spin-polarised): 36 s on 4 vCPUs (AMD EPYC).", "r²SCAN single point (5 atoms, 972 k-points, spin-polarised): 17 s on 4 vCPUs (AMD EPYC).", "Together these used 13 vCPU-minutes."]}}